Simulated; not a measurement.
{"formula": "In3O4F", "space_group": "Cc", "property": "Bader charges", "method": {"name": "r²SCAN, with Bader's analysis of the density", "program": "our DFT code", "known_error": "In our tests on over 100 crystals, our DFT code's and VASP's mean charges of an element differed by 0.01 e in the median, and by about 0.3 e at most, in perchlorates, where our DFT code's match a calculation with all the electrons."}, "notes": ["A Bader charge is not an oxidation state: in a salt it's usually smaller, and in an alloy it also counts how the atoms share the space.", "Our own script averages the atoms' charges, and gives any maximum of the density on a bond between two like atoms of a non-metal or metalloid to those atoms.", "The remaining notes are on the crystal's structure and ground state.", "The gap of an oxide of Zn, Cd, In or tetravalent Sn in r²SCAN is often half the real one."], "structure": {"cell": {"a": 11.121, "b": 5.526, "c": 7.474, "beta": 110.4}, "sites": [["In", "4a", 0, 0.004, 0], ["In", "4a", 0.1108, 0.4925, 0.2129], ["In", "4a", 0.3568, 0.0183, 0.2698], ["O", "4a", 0.0608, 0.3426, 0.4391], ["O", "4a", 0.1789, 0.1661, 0.1466], ["O", "4a", 0.4058, 0.1678, 0.5511], ["O", "4a", 0.4883, 0.3032, 0.2424], ["F", "4a", 0.298, 0.3435, 0.8416]], "relaxed_in": "r²SCAN", "starting_structure": "a calculated one from the Alexandria database"}, "values": {"mean_charges_e": {"In": 1.99, "O": -1.29, "F": -0.79}, "mean_basin_volumes_Å3": {"In": 12.1, "O": 14.3, "F": 14.1}}, "ground_state": {"method": "r²SCAN", "program": "our DFT code", "energy_above_hull_meV_per_atom": 84, "magnetic_order": "none"}, "run_times": {"this_property": ["Our DFT code, r²SCAN single point with Bader charges (16 atoms, 200 k-points): 15 s on 16 vCPUs (AMD EPYC)."]}}